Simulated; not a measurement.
{"formula": "NH4Cl", "space_group": "P6_3mc", "property": "refractive index and optical absorption", "method": {"name": "r²SCAN+rVV10 by independent particles, moved to HSE06's gap, without excitons, local fields, phonons or spin–orbit coupling", "program": "dft", "known_error": "In our tests on three crystals of molecules or rare-gas atoms the refractive index was 6 to 9% too high, partly because their relaxed cells are denser than the measured ones."}, "notes": ["The onsets rest on HSE06's gap, which is too narrow in such crystals, and leave out excitons, which lower a real edge and so take back much of that error, or reverse it. In our two tests, that gap lay 0.3 and 0.4 eV above the measured edge of absorption.", "The remaining notes are on the crystal's structure and ground state.", "In a crystal of molecules, the gap in r²SCAN+rVV10 was typically 35 to 45% narrower than by G₀W₀ in our tests."], "structure": {"cell": {"a": 5.281, "c": 8.181}, "sites": [["N", "2b", "1/3", "2/3", 0], ["H", "2b", "1/3", "2/3", 0.1266], ["H", "6c", 0.4402, 0.5598, 0.9587], ["Cl", "2b", "1/3", "2/3", 0.3882]], "relaxed_in": "r²SCAN+rVV10", "starting_structure": "a calculated one from the Open Quantum Materials Database"}, "values": {"refractive_index_at_long_wavelengths": 1.4, "electronic_permittivity": 1.96, "refractive_index_at_589_nm": 1.41, "birefringence_at_long_wavelengths": 0.004, "birefringence_at_589_nm": 0.004, "abbe_number": 49, "onset_of_direct_absorption_at_1_per_μm_eV": 6.59, "onset_above_band_gap_eV": 0.15, "onset_of_direct_absorption_at_10_per_μm_eV": 7.01, "direct_absorption_at_589_nm_per_μm": 0, "efficiency_of_an_ideal_solar_cell_0.5_μm_thick_by_direct_absorption_percent": 0.0}, "measured": ["Measured on NH4Cl (CsCl type, Pm-3m): electronic permittivity 2.62.", "Measured on NH4Cl (solid, Pm-3m): electronic permittivity 2.7.", "Measured on NH4Cl (Pm-3m): refractive index 1.639 (at 589 nm).", "Measured on NH4Cl (Pm-3m): refractive index 1.641 (at 589 nm, grain immersion in white light).", "Measured on NH4Cl (solid, Pm-3m): refractive index 1.6613 (single crystal, at 431 nm, prism)."], "ground_state": {"method": "r²SCAN+rVV10", "program": "dft", "energy_above_hull_meV_per_atom": 40, "magnetic_order": "none"}, "notes_on_the_results": {"notes": ["Every transition is moved up by 0.82 eV, which makes the least direct gap 6.52 eV, as in HSE06. The band gap in HSE06 is 6.44 eV, and without phonons nothing is absorbed between the two.", "The transition across r²SCAN+rVV10's least direct gap, at Γ, is forbidden or nearly so: its Kane energy 2|p|²/m is under 0.01 eV. The first transition at that point whose mean Kane energy is 1 eV or more lies 0.07 eV higher.", "The polarisations' onsets lie close together: their spread, from where one reaches 1 per μm to where all do, is 0.05 eV.", "Up to 14 eV, the mean ε₂, smoothed by 0.1 eV, has peaks of 1.6 at 9.1 eV, 2.4 at 10.4 eV and 4.0 at 12.5 eV.", "The remaining notes are on the crystal's structure and ground state.", "The crystal lies 40 meV per atom above another structure of this formula, one from the Materials Project in space group P-43m."]}, "run_times": {"this_property": ["HSE06 single point with band energies (12 atoms, 48 k-points, bands at 4 k-points): 10 s on 16 vCPUs (Intel Xeon).", "r²SCAN+rVV10 single point with independent-particle optics (12 atoms, 108 k-points, 60 bands, k·p interpolation between the k-points): 33 s on 4 vCPUs (Intel Xeon).", "r²SCAN+rVV10 single point with independent-particle optics (12 atoms, 108 k-points, 1 k-point for the optics, 28 empty bands): 15 s on 4 vCPUs (Intel Xeon).", "Together these used 5.9 vCPU-minutes."]}}